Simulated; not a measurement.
{"formula": "CaPdP2O7", "space_group": "Imma", "property": "Seebeck coefficient against doping and temperature", "of": {"carriers": "electrons"}, "method": {"name": "Boltzmann equation at a constant relaxation time, on HSE06's bands with spin–orbit coupling, as our own script fitted them to its levels and r²SCAN's", "program": "The DFT code and BoltzTraP2 26.3.1", "known_error": "In our tests on 16 doped crystals with gaps under 1 eV in r²SCAN, it missed 66 measured coefficients by 20 μV/K in the median, and nine in ten by under 70."}, "notes": ["BoltzTraP2 interpolated the bands from 351 k-points that symmetry leaves distinct, and misses further points near the edges by about 1 meV.", "Each mass is that of one parabolic band with as many electrons and the same conductivity or Seebeck coefficient.", "While one sign of carrier conducts, the coefficient depends on how the relaxation time changes with energy, and not on its length. The second set of values has scattering in proportion to the density of states, which in doped crystals missed measurements by more, nearly always falling short, and sometimes had the wrong sign.", "The highest power factor is sought among the dopings of 10¹⁷ to 10²¹ per cm³ that give the coefficient the carriers' own sign, and leave the Fermi level within 0.5 eV of the gap.", "Doping only moves the Fermi level in the static crystal's bands, which is crude at 10²¹ per cm³. Phonon drag and polarons are left out, and whether the crystal can be so doped or so heated isn't calculated."], "caution": "Some of these results are doubtful; see the notes after them.", "values": {"net_doping_per_cm3": [1e+18, 1e+19, 1e+20, 1e+21], "seebeck_coefficient_microvolt_per_K": {"300 K": [-688, -489, -291, -102], "600 K": [-742, -543, -345, -145], "900 K": [-766, -567, -369, -167]}, "seebeck_coefficient_with_scattering_by_density_of_states_microvolt_per_K": {"300 K": [-659, -461, -263, -72], "600 K": [-718, -519, -321, -123], "900 K": [-748, -549, -350, -150]}, "seebeck_coefficient_by_axis_microvolt_per_K": {"a": {"300 K": [-694, -496, -298, -112], "600 K": [-752, -554, -355, -157], "900 K": [-776, -578, -379, -178]}, "b": {"300 K": [-852, -654, -453, -218], "600 K": [-815, -616, -416, -198], "900 K": [-801, -603, -403, -192]}, "c": {"300 K": [-675, -476, -278, -80], "600 K": [-720, -522, -323, -120], "900 K": [-746, -547, -348, -145]}}, "conductivity_over_relaxation_time_1e18_per_ohm_m_s": {"300 K": [0.006, 0.06, 0.59, 4.9], "600 K": [0.0042, 0.042, 0.41, 3.5], "900 K": [0.003, 0.03, 0.29, 2.6]}, "conductivity_over_relaxation_time_by_axis_1e18_per_ohm_m_s": {"a": {"300 K": [0.0085, 0.085, 0.84, 7.2], "600 K": [0.0063, 0.063, 0.62, 5.5], "900 K": [0.0047, 0.047, 0.47, 4.2]}, "b": {"300 K": [0.00038, 0.0039, 0.041, 0.72], "600 K": [0.00068, 0.0069, 0.07, 0.77], "900 K": [0.00063, 0.0063, 0.063, 0.62]}, "c": {"300 K": [0.0092, 0.092, 0.9, 6.7], "600 K": [0.0055, 0.055, 0.54, 4.2], "900 K": [0.0036, 0.036, 0.35, 2.9]}}, "fermi_level_above_the_conduction_band_bottom_eV": {"300 K": [-0.16, -0.1, -0.03, 0.05], "600 K": [-0.36, -0.24, -0.12, 0.02], "900 K": [-0.58, -0.4, -0.22, -0.03]}, "conductivity_mass_in_electron_masses": {"300 K": [4.7, 4.7, 4.8, 5.8], "600 K": [6.8, 6.8, 6.9, 8.0], "900 K": [9.4, 9.5, 9.6, 11]}, "seebeck_mass_in_electron_masses": {"300 K": [4.5, 4.5, 4.4, 3.7], "600 K": [3.4, 3.4, 3.4, 2.9], "900 K": [2.7, 2.7, 2.7, 2.4]}, "highest_power_factor_over_relaxation_time_1e10_W_per_m_K2_s": {"300 K": 6.8, "600 K": 8.1, "900 K": 7.4}, "doping_at_that_power_factor_per_cm3": {"300 K": 4e+20, "600 K": 6e+20, "900 K": 7e+20}, "seebeck_coefficient_at_that_power_factor_microvolt_per_K": {"300 K": -178, "600 K": -192, "900 K": -198}, "gap_of_these_bands_eV": 2.38}, "structure": {"cell": {"a": 5.873, "b": 12.963, "c": 7.26}, "sites": [["Ca", "4a", 0, 0, 0], ["Pd", "4c", 0.25, 0.25, 0.25], ["P", "8h", 0, 0.1398, 0.5616], ["O", "4e", 0, 0.25, 0.6632], ["O", "8h", 0, 0.0574, 0.7031], ["O", "16j", 0.2192, 0.1374, 0.4434]], "relaxed_in": "r²SCAN", "starting_structure": "a calculated one from the Materials Cloud three-dimensional crystals database, as copied in the data set Massive Atomic Diversity"}, "ground_state": {"method": "r²SCAN", "program": "dft", "energy_above_hull_meV_per_atom": 0, "magnetic_order": "none"}, "notes_on_the_results": {"notes": ["The bands are r²SCAN's, corrected by a fit to HSE06's own levels at 36 k-points. Near the edges the fit misses a point that is left out of it by about 1 meV, on average.", "The bands have a gap of 2.38 eV, against a gap of 0.77 eV in r²SCAN with spin–orbit coupling.", "Within 0.3 eV of their bottom, the conduction bands have minima at the zone-boundary point k = (0, 0.5, 0.5) (one valley) and at the zone-boundary point k = (0.5, 0.5, 0) (2 valleys, 0.22 eV higher). Here k is in the reciprocal axes of the conventional cell. Valleys with a barrier of under 15 meV between them count as one.", "The values without an axis are for grains of all orientations side by side. It can conduct under 5% as well along b as it does at best, so the coefficient there is of little use.", "The remaining notes are on the crystal's structure and ground state.", "In our tests on compounds of Rh, Ir, Pd, Pt or Au with oxygen or a halogen, so narrow a gap in r²SCAN was typically 45 to 65% narrower than HSE06's, which may itself be too wide."]}, "run_times": {"this_property": ["r²SCAN+SOC single point with band energies, 8 runs (22 atoms, 72 k-points): from 15 s (bands at 30 k-points) to 54 s (bands at 83 k-points) on 16 vCPUs (AMD EPYC), summing to 4.7 min.", "Gaussian-process model of a hybrid's correction to the bands, 3 runs: 1 s each on 4 vCPUs (Intel Xeon), summing to 3 s.", "HSE06+SOC single point with band energies, 3 runs (22 atoms, 16 k-points, light settings): from 1.7 min (bands at 9 k-points) to 1.9 min (bands at 12 k-points) on 16 vCPUs (AMD EPYC), summing to 5.3 min.", "BoltzTraP2, band interpolation and Boltzmann transport (22 atoms, 3 bands, 351 irreducible k-points): 3 s on 4 vCPUs (Intel Xeon).", "BoltzTraP2, band interpolation and search for valleys (22 atoms, 3 bands, 351 irreducible k-points): 2 s on 4 vCPUs (Intel Xeon).", "Together these used 2.7 vCPU-hours."]}}